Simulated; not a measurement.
{"formula": "Sb2S3", "space_group": "Pnma", "property": "a dopant's or impurity's charge states, levels and formation energy", "of": {"defect": "interstitial H"}, "series": ["Guests between the atoms in Sb2S3 (Pnma)", "H between the atoms in different crystals"], "results": {"r²SCAN+rVV10": {"method": {"name": "r²SCAN+rVV10 supercell at one k-point, searched from several starting structures in PBEsol, corrected for its size, and set against HSE06's band edges, with the energies of the states that are stable or nearly so from a larger supercell of 120 atoms at four k-points", "program": "VASP 6.6.1 for the supercells and the alignment of the band edges, and our DFT code for the host's permittivities, gap in HSE06 and competing phases, with our own scripts for the search, the relaxations and the size correction", "known_error": "As it's run here, 10 levels of interstitial hydrogen were 0.07 eV from measured ones on average, or 25% of their mean depth, and mostly too deep. The tests of the method as it's run here weren't blind: the calculation, and our rules for which values count, were refined after results on those cases had been seen, though nothing was fitted to them. With earlier builds and no larger supercell, a blind test passed our mark on hydrogen in eight semiconductors, whose depths were 0.07 eV from measured ones on average (17% of the mean depth). Formation energies were checked only for 8 interstitial 3d metals in Si, and were 0.43 eV (16%) from measured ones on average, and mostly too low.", "formation_energies": "They are VASP's, all raised by 0.01 eV, which is our DFT code's difference from it on single points at a charge of +1, each with its own elements. That is because VASP's PAW files here are lighter."}, "values": {"host_band_gap_in_HSE06_eV": 1.83, "stable_charges": [1, -1], "transition_levels": [{"charges": "+1/-1", "above_valence_band_eV": 1.28, "below_conduction_band_eV": 0.55}], "formation_energy_with_fermi_level_at_valence_band_top_eV": {"+1": -0.08, "-1": 2.48}, "formation_energy_with_fermi_level_in_mid_gap_eV": 0.84, "growth_for_these_energies": {"favours_the_defect": "most", "chemical_potentials_from_elements_at_0_K_eV": {"H": -0.71}, "in_equilibrium_with": ["H₂ gas at 1000 K and 1 bar"]}}, "bader_charges": {"method": "Bader's partition of r²SCAN+rVV10's density in our DFT code, on VASP's structures and spins, in units of e. They are usually much smaller than formal charges.", "by_the_cell's_charge": {"+1": {"guest": 0.05, "nearest_neighbours": [{"element": "S", "count": 1, "mean_charge": -0.46, "in_the_perfect_crystal": -0.86}]}, "−1": {"guest": -0.35, "nearest_neighbours": [{"element": "Sb", "count": 1, "mean_charge": 1.24, "in_the_perfect_crystal": 1.28}]}}}, "second_code": {"method": "Our DFT code repeated the stable states in r²SCAN+rVV10 as single points on VASP's structures and spins, with its own PAW files and its own energies of the elements. It then searched each for a lower electronic state, with the spin free and the atoms held. The structures, the band edges, any change in a larger supercell and any hydrogen-like estimate are taken from the first calculation, so those aren't checked.", "levels_above_valence_band": {"(+1/−1)": {"VASP_eV": 1.28, "dft_eV": 1.28, "difference_as_percent_of_the_gap": -0.2}}, "formation_energy_from_the_elements_in_mid_gap": {"VASP_eV": 0.11, "dft_eV": 0.13, "difference_as_percent": 11.5}, "search_by_charge": {"+1": "It found no state more than 0.05 eV lower.", "−1": "It found no state more than 0.05 eV lower."}}}, "HSE06": {"method": {"name": "HSE06 supercell at one k-point, with the atoms relaxed from where r²SCAN+rVV10 left them after a search in PBEsol, and corrected for its size, with r²SCAN+rVV10's changes of energy in a larger supercell of 120 atoms at four k-points", "program": "Our DFT code, after the semilocal runs in VASP 6.6.1, with our own scripts for the search, the relaxations and the size correction", "known_error": "As it's run here, 10 levels of interstitial hydrogen were 0.06 eV from measured ones on average, or 23% of their mean depth. The tests of the method as it's run here weren't blind: the calculation, and our rules for which values count, were refined after results on those cases had been seen, though nothing was fitted to them. With an earlier build of VASP, no larger supercell and the atoms held, a blind test passed our mark on hydrogen in eight semiconductors, whose depths were 0.09 eV from measured ones on average (20% of the mean depth)."}, "values": {"host_band_gap_eV": 1.84, "stable_charges": [1, -1], "transition_levels": [{"charges": "+1/-1", "above_valence_band_eV": 1.32, "below_conduction_band_eV": 0.52}]}}, "DD-RSH-CAM": {"method": {"name": "DD-RSH-CAM supercell at one k-point, with the atoms relaxed from where r²SCAN+rVV10 left them after a search in PBEsol, and corrected for its size, with r²SCAN+rVV10's changes of energy in a larger supercell of 120 atoms at four k-points", "program": "Our DFT code, after the semilocal runs in VASP 6.6.1, with our own scripts for the search, the relaxations and the size correction", "known_error": "As it's run here, 10 levels of interstitial hydrogen were 0.18 eV from measured ones on average, or 67% of their mean depth, and mostly too deep. We count that as a miss. The tests of the method as it's run here weren't blind: the calculation, and our rules for which values count, were refined after results on those cases had been seen, though nothing was fitted to them. With an earlier build of VASP, no larger supercell and the atoms held, a blind test passed our mark on hydrogen in eight semiconductors, whose depths were 0.13 eV from measured ones on average (29% of the mean depth)."}, "values": {"host_band_gap_eV": 1.81, "stable_charges": [1, -1], "transition_levels": [{"charges": "+1/-1", "above_valence_band_eV": 1.33, "below_conduction_band_eV": 0.49}]}}}, "agreement": "The functionals r²SCAN+rVV10, HSE06 and DD-RSH-CAM agree that this defect can turn positive (a donor level) or negative (an acceptor level), and that it is stable at a charge of +1 and −1. A level counts here however deep it is, and needn't dope the crystal. The one level that can be compared is (+1/−1): r²SCAN+rVV10, HSE06 and DD-RSH-CAM put it 70%, 72% and 73% of the way up their gaps, and differ by 3% of the gap. These results aren't independent: the hybrids start from r²SCAN+rVV10's structures and spins, or from each other's, and try no other charge, and r²SCAN+rVV10 takes HSE06's band edges.", "formation_energy_from_the_elements_in_mid_gap": {"about": "The guest comes from its element at 0 K, and any atom that it replaces returns to its own, so no compound limits their chemical potentials. The Fermi level is in the middle of HSE06's gap, and each method has its own lowest charge there. The elements have r²SCAN's structures and magnetic orders in each method, but for weak moments and moves worth under 0.05 eV, and any change that r²SCAN found in a larger supercell is added in each. Unless it's noted otherwise, the r²SCAN and rev-vdW-DF2 values are VASP's, shifted by our DFT code's difference from it on single points in r²SCAN. The HSE06 value comes from the same code and supercells as its levels, with no dispersion forces. The rev-vdW-DF2 value comes from single points in VASP on r²SCAN's structures and spins, at each charge within 0.5 eV of the lowest in r²SCAN. HSE06's and rev-vdW-DF2's formation energies haven't been checked against measurements.", "r²SCAN+rVV10": {"program": "VASP, shifted towards our DFT code", "charge": 1, "energy_eV": 0.13}, "HSE06": {"program": "our DFT code", "charge": 1, "energy_eV": 0.15, "by_charge_with_fermi_level_at_valence_band_top_eV": {"+1": -0.77, "−1": 1.86}}, "rev-vdW-DF2": {"program": "VASP, shifted towards our DFT code", "charge": 1, "energy_eV": 0.17}, "agreement": {"on_the_sign": "they agree", "spread_eV": 0.04, "spread_as_percent_of_the_mean_size": 27}}, "explaining_quantities": {"about": "These are for the first supercell, and the charges that came out stable, except those whose energy is only an estimate. Each functional relaxes from the last one's structure, and stops once it's predicted to gain under 8 meV more (16 in r²SCAN, after its first step), so distances may be a few hundredths of an Å off its own minimum, or still the last one's. One k-point can split bonds that should be equal, by as much as 6% for a soft centre in a narrow gap, and so a splitting of that size doesn't show a real distortion. A guest's move off its site may be false too. Orbitals are Kohn–Sham ones at the supercell's one k-point, which misses the band edges, and count from that functional's own valence-band top with no correction for the cell's charge, so they aren't transition levels. The nearest atoms needn't all be bonded.", "host_band_edges_on_r²SCAN+rVV10's_structure_with_the_mean_potentials_aligned": {"r²SCAN+rVV10": {"valence_band_top_eV": 0.0, "conduction_band_bottom_eV": 1.45}, "HSE06": {"valence_band_top_eV": -0.23, "conduction_band_bottom_eV": 1.6}}, "host_static_permittivity_in_r²SCAN_principal_values": [11.1, 76.5, 126.2], "r²SCAN+rVV10": {"moments_and_shares": "within VASP's atomic spheres", "by_charge": {"+1": {"nearest_atoms_Å": {"S": [1.36, 2.67, 2.71, 2.71]}, "largest_move_of_a_host_atom_Å": 0.23, "the_cell's_moment_μB": 0, "highest_filled_orbital": {"eV": -0.13, "percent_on_the_guest": 0}, "lowest_empty_orbital": {"eV": 1.76, "percent_on_the_guest": 0}}, "-1": {"nearest_atoms_Å": {"Sb": [1.77, 2.76, 2.77], "S": [2.85]}, "largest_move_of_a_host_atom_Å": 0.88, "the_cell's_moment_μB": 0, "highest_filled_orbital": {"eV": -0.09, "percent_on_the_guest": 0}, "lowest_empty_orbital": {"eV": 1.76, "percent_on_the_guest": 0}}}}, "HSE06": {"moments_and_shares": "Hirshfeld's and Voronoi's, in our DFT code", "by_charge": {"+1": {"nearest_atoms_Å": {"S": [1.35, 2.69, 2.69, 2.73]}, "largest_move_of_a_host_atom_Å": 0.24, "the_cell's_moment_μB": 0, "highest_filled_orbital": {"eV": -0.18, "percent_on_the_guest": 0}, "lowest_empty_orbital": {"eV": 2.2, "percent_on_the_guest": 1}}, "-1": {"nearest_atoms_Å": {"Sb": [1.74, 2.77, 2.78], "S": [2.84]}, "largest_move_of_a_host_atom_Å": 0.93, "the_cell's_moment_μB": 0, "highest_filled_orbital": {"eV": -0.15, "percent_on_the_guest": 0}, "lowest_empty_orbital": {"eV": 2.19, "percent_on_the_guest": 0}}}}, "DD-RSH-CAM": {"moments_and_shares": "Hirshfeld's and Voronoi's, in our DFT code", "by_charge": {"+1": {"nearest_atoms_Å": {"S": [1.34, 2.69, 2.7, 2.73]}, "largest_move_of_a_host_atom_Å": 0.24, "the_cell's_moment_μB": 0, "highest_filled_orbital": {"eV": -0.19, "percent_on_the_guest": 0}, "lowest_empty_orbital": {"eV": 2.18, "percent_on_the_guest": 1}}, "-1": {"nearest_atoms_Å": {"Sb": [1.74, 2.76, 2.79], "S": [2.85]}, "largest_move_of_a_host_atom_Å": 0.92, "the_cell's_moment_μB": 0, "highest_filled_orbital": {"eV": -0.16, "percent_on_the_guest": 0}, "lowest_empty_orbital": {"eV": 2.17, "percent_on_the_guest": 0}}}}}, "structure": {"host": {"relaxed_in": "r²SCAN+rVV10", "relaxed_by": "our DFT code", "cell": {"a": 11.467, "b": 3.841, "c": 11.223}, "sites": [["Sb", "4c", 0.029, 0.25, 0.1735], ["Sb", "4c", 0.3524, 0.25, 0.9652], ["S", "4c", 0.0497, 0.25, 0.6223], ["S", "4c", 0.2047, 0.25, 0.3092], ["S", "4c", 0.3759, 0.25, 0.561]], "starting_structure": "a calculated one from the Materials Project"}, "defect_in_r²SCAN+rVV10": {"supercell_vectors_Å": [[0.0, 0.0, -11.223], [0.0, -11.467, 0.0], [-11.522, 0.0, 0.0]], "the_16_nearest_atoms_from_the_guest_by_charge_Å": {"+1": [["S", -0.05, 1.05, -0.86], ["S", 1.9, 0.14, 1.88], ["S", -0.02, -2.7, -0.22], ["S", -1.94, 0.14, 1.89], ["Sb", 2.01, 2.23, 0.5], ["Sb", -2.08, 2.22, 0.49], ["Sb", 1.92, -1.58, -2.05], ["Sb", -1.96, -1.58, -2.05], ["Sb", -0.02, 0.81, 3.68], ["S", -0.02, -0.9, -3.78], ["S", -0.02, 3.07, 2.64], ["S", 3.81, 1.09, -0.89], ["S", -3.89, 1.09, -0.9], ["Sb", -1.92, -3.58, 2.03], ["Sb", 1.92, -3.58, 2.03], ["S", 3.82, -2.68, -0.26]], "-1": [["Sb", 1.41, 1.05, 0.2], ["Sb", -2.08, 1.77, 0.43], ["Sb", -0.05, -2.61, -0.93], ["S", 1.88, -0.01, -2.14], ["S", 1.89, -2.04, 0.77], ["S", -1.99, -1.98, 0.77], ["S", -2.0, 0.03, -2.13], ["S", -0.12, 2.84, -0.71], ["S", -0.11, 0.87, 2.82], ["Sb", -0.18, 1.13, -3.51], ["S", -0.05, -2.91, 3.54], ["S", 1.85, 3.76, 2.07], ["S", -2.06, 3.77, 2.01], ["Sb", 3.81, -2.65, -1.03], ["S", 3.77, 0.83, 2.88], ["Sb", -3.91, -2.64, -1.01]]}}}, "notes": {"on all the methods": ["Charges from +1 to −1 were calculated, in a supercell of 60 atoms whose images lie 11.2 Å apart. There, at one mean-value k-point, away from Γ, VASP relaxed 78 defect structures with PBEsol, and then, with r²SCAN+rVV10, the best at each charge that the defect held. A relaxation stops, often at its first step in the second functional, once it is predicted to gain under 4 meV more in the first or 8 meV in the second (16 after its first step), and that gain is counted. One that runs out of steps may have up to 50 meV left. The size correction (after Kumagai and Oba) uses a static permittivity of 11 to 126 by axis. Of the structures in PBEsol, 48 began from random places, at charges of +1 and −1. An earlier best structure at each such charge was also relaxed further in PBEsol, towards a tolerance of 0.2 meV. Where PBEsol left other forms near the best there, the lowest few were relaxed in r²SCAN+rVV10 too. Last, two in PBEsol began from the best structure of a nearby charge. That stage found no clearly lower state that is counted. Since the first supercell's size can decide between close structures, one more of them, at a charge of +1, was relaxed in r²SCAN+rVV10 in a larger one too. No clearly lower state came of that.", "Only its likeliest places and some random ones were calculated, so a lower one may have been missed.", "Only the nearest neighbours are listed, so longer bonds may be left out.", "Every value leaves out spin–orbit coupling, which in r²SCAN+rVV10 narrows the host's gap by 0.06 eV (4%).", "The host was relaxed with its symmetry kept. On a coarser k-mesh that both codes took, VASP's gap with the supercell's PAW files differs from our DFT code's in HSE06 by −0.042 eV (−2.3%), and in DD-RSH-CAM by −0.082 eV (−4.5%). The conduction-band bottom is set by our DFT code's gap, so depths below it from VASP's cells would change by as much against VASP's own.", "DD-RSH-CAM's share of exact exchange comes from the electronic permittivity in r²SCAN, and wasn't made self-consistent. Fitted to the screening in the random-phase approximation on r²SCAN's bands, its inverse range is 1.24 Å⁻¹.", "The search can still miss a lower structure. In 91 settled defects of a random sample, twelve further random starting structures at each charge that they held lowered the least energy at some Fermi level by over 0.1 eV in 11, in r²SCAN's first supercell. The median of those falls was 0.4 eV (17% of the gap), and the largest 1.9 eV. Counting unstable charges too, 27 of 424 states fell by over 0.1 eV. This record's search had one more round than was tested there, and how often that still misses a structure wasn't measured.", "To scale any error here, 0.1 eV is 5.5% of this crystal's gap in HSE06. The tests and other runs of ours that the methods' notes cite mostly used earlier builds of the programs."], "on r²SCAN+rVV10": ["Aligned by the mean electrostatic potential, HSE06's valence-band top lies 0.23 eV below r²SCAN+rVV10's, and its conduction-band bottom 0.15 eV above r²SCAN+rVV10's, whose gap is 1.45 eV with the supercell's settings. Unless it is said below, a deep level stays put while those edges move, so its depth changes by that edge's shift.", "With r²SCAN+rVV10, VASP also relaxed the states that are stable or nearly so in a larger supercell, of 120 atoms whose images lie 16.0 Å apart, and corrected them likewise. That changed their energies by −0.02 eV at +1 and +0.05 eV at −1. In that cell they and the perfect crystal were last relaxed with four k-points in place of one, which by itself changed their energies by up to 0.01 eV. The results include those changes, while the structures are the first cell's. Any other charge takes the change of the nearest one that was repeated. Counting from the valence-band top, the first cell alone gave (+1/−1) at 1.25 eV.", "The level (+1/−1) takes more than one electron at once (negative U), and there the charge 0 lies 0.54 eV higher by a hydrogen-like estimate.", "At a charge of +1, it has 1 S at 1.36 Å. At a charge of −1, it has 1 Sb at 1.77 Å, and one Sb atom has moved 0.9 Å towards it.", "H₂ is taken as no richer than at 1000 K and 1 bar, and all else is at 0 K. With the Fermi level less than 0.08 eV above the valence-band top its energy is below zero, so it would form until it had pushed the Fermi level back.", "The chemical potentials rest on energies at 0 K in r²SCAN+rVV10, by our DFT code, of the elements, the host and any competing phases, each relaxed within its symmetry and searched for lower magnetic states in small cells. Those phases were picked from lists of known and predicted crystals by earlier calculations and learned potentials' estimates, so one may have been missed. Unmeasured cells that seem to be only the host with a little of the guest weren't counted."], "on HSE06": ["Our DFT code then relaxed the perfect cell and two of the defect's structures in HSE06, on the same lattice but without dispersion forces. The perfect cell's atoms moved by up to 0.03 Å, which gained 0.14 eV, and the defect's structures were given the same moves beforehand. The valence-band top and the gap of 1.84 eV are HSE06's by our DFT code for the crystal's own cell, whose atoms were relaxed likewise, but on a k-mesh and with its symmetry kept. That widened the gap by 0.01 eV.", "At each structure's end our DFT code searched for a lower electronic state, with the net spin free. The atoms were held in that search, so it can miss a state that is lower only once they have moved. For the states that count it found none more than 0.03 eV lower.", "With r²SCAN+rVV10, VASP also relaxed the states that are stable or nearly so in a larger supercell, of 120 atoms whose images lie 16.0 Å apart, and corrected them likewise. That changed their energies by −0.02 eV at +1 and +0.05 eV at −1. In that cell they and the perfect crystal were last relaxed with four k-points in place of one, which by itself changed their energies by up to 0.01 eV. HSE06 wasn't run in that cell, and its energies at those charges are given the same changes. Any other charge takes the change of the nearest one that was repeated.", "As the Fermi level rises through the gap, the defect's charge goes from +1 to −1. (+1/−1) lies 1.32 eV above the valence-band top and 0.52 eV below the conduction-band bottom. It takes more than one electron at once (negative U), and there the charge 0 lies 0.52 eV higher by a hydrogen-like estimate.", "Counting from the valence-band top, the study from r²SCAN+rVV10's energies, in HSE06's gap of 1.83 eV on r²SCAN's structure, has (+1/−1) at 1.28 eV.", "At a charge of +1, it has 1 S at 1.35 Å. At a charge of −1, it has 1 Sb at 1.74 Å, and one Sb atom has moved 0.9 Å towards it.", "The defect's own relaxation in HSE06 gained 0.01 eV at +1 and 0.04 eV at −1.", "From H₂ gas at 1000 K and 1 bar, whatever else that would form, H⁺ costs −0.06 eV with the Fermi level at the valence-band top."], "on DD-RSH-CAM": ["Our DFT code then relaxed the perfect cell and two of the defect's structures in DD-RSH-CAM, on the same lattice but without dispersion forces. The perfect cell's atoms moved by up to 0.03 Å, which gained 0.10 eV, and the defect's structures were given the same moves beforehand. The valence-band top and the gap of 1.81 eV are DD-RSH-CAM's by our DFT code for the crystal's own cell, whose atoms were relaxed likewise, but on a k-mesh and with its symmetry kept. That widened the gap by 0.01 eV. DD-RSH-CAM's share of exact exchange falls from 100% at short range to 9% at long range, which is the inverse of the crystal's electronic permittivity, and is half way between at 0.4 Å.", "At each structure's end our DFT code searched for a lower electronic state, with the net spin free. The atoms were held in that search, so it can miss a state that is lower only once they have moved. For the states that count it found none more than 0.03 eV lower.", "With r²SCAN+rVV10, VASP also relaxed the states that are stable or nearly so in a larger supercell, of 120 atoms whose images lie 16.0 Å apart, and corrected them likewise. That changed their energies by −0.02 eV at +1 and +0.05 eV at −1. In that cell they and the perfect crystal were last relaxed with four k-points in place of one, which by itself changed their energies by up to 0.01 eV. DD-RSH-CAM wasn't run in that cell, and its energies at those charges are given the same changes. Any other charge takes the change of the nearest one that was repeated.", "As the Fermi level rises through the gap, the defect's charge goes from +1 to −1. (+1/−1) lies 1.33 eV above the valence-band top and 0.49 eV below the conduction-band bottom. It takes more than one electron at once (negative U), and there the charge 0 lies 0.48 eV higher by a hydrogen-like estimate.", "Counting from the valence-band top, the study from r²SCAN+rVV10's energies, in HSE06's gap of 1.8 eV, has (+1/−1) at 1.28 eV. That puts (+1/−1) 0.55 eV below HSE06's conduction-band bottom.", "At a charge of +1, it has 1 S at 1.34 Å. At a charge of −1, it has 1 Sb at 1.74 Å, and one Sb atom has moved 0.9 Å towards it.", "The defect's own relaxation in DD-RSH-CAM gained 0.01 eV at +1 and 0.03 eV at −1.", "From H₂ gas at 1000 K and 1 bar, whatever else that would form, H⁺ costs −0.07 eV with the Fermi level at the valence-band top."]}, "run_times": ["HSE06 single point, with a search for lower states, in our DFT code (60 atoms): 338 s on 8 vCPUs (AMD EPYC).", "HSE06 relaxation, with a search for lower states, in our DFT code, 3 runs (60 to 61 atoms): 331 to 547 s each on 8 vCPUs (AMD EPYC).", "HSE06 band edges of the host in our DFT code, 2 runs (20 atoms): 53 to 57 s each on 16 vCPUs (AMD EPYC).", "HSE06 relaxation of the host's own cell in our DFT code (20 atoms): 162 s on 8 vCPUs (Intel Xeon).", "DD-RSH-CAM single point, with a search for lower states, in our DFT code (60 atoms): 437 s on 8 vCPUs (AMD EPYC).", "DD-RSH-CAM relaxation, with a search for lower states, in our DFT code, 3 runs (60 to 61 atoms): 552 to 1,166 s each on 8 vCPUs (AMD EPYC).", "DD-RSH-CAM band edges of the host in our DFT code, 2 runs (20 atoms): 72 to 82 s each on 16 vCPUs (AMD EPYC).", "DD-RSH-CAM relaxation of the host's own cell in our DFT code (20 atoms): 129 s on 8 vCPUs (AMD EPYC).", "HSE06 single point of a reference in our DFT code (2 atoms): 5 s on 8 vCPUs (AMD EPYC).", "DD-RSH-CAM single point of a reference in our DFT code (2 atoms): 7 s on 8 vCPUs (AMD EPYC).", "r²SCAN+rVV10 single point, with a search for lower states, in our DFT code, 3 runs (60 to 61 atoms): 49 to 82 s each on 8 vCPUs (AMD EPYC).", "r²SCAN+rVV10 single point of a reference in our DFT code (2 atoms): 4 s on 8 vCPUs (AMD EPYC)."]}